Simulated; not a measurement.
{"fragment": "O", "formula": "O", "covered_by": "(EtCp)*, 3 in the cell, or 1.9 a nm²", "abbreviations": {"EtCp": "ethylcyclopentadienyl, C7H9"}, "face": "Ru(0001)", "about": "Part of a network of reactions for the thermal atomic layer deposition of Ru on itself. The slab was cut from the crystal at rev-vdW-DF2's lattice (a = 2.711, c = 4.276 Å), and is 6.4 Å thick, with its lowest 50% of atoms held. In rev-vdW-DF2's tests of this slab with Cl, CO and an adatom, a finer k-mesh than the energies' moved an energy of adsorption by up to 0.01 eV (0.5%), a wider cell (where the site was the same) by 0.01 eV (0.6%), and more held layers by 0.07 eV (3.3%), where the percentages are of those energies' mean size.", "method": "Plane-wave PAW DFT in our DFT code. rev-vdW-DF2 made the structures and vibrations, from starts that learned potentials proposed, and r²SCAN+rVV10, optB88-vdW and RPBE are single points on those structures. optB88-vdW is close kin to rev-vdW-DF2, so their agreement shows little. RPBE has no dispersion, so it binds large fragments too weakly, to the slab and to each other. A star marks what is adsorbed. Energies are electronic, with no zero-point energy unless they say so. PET-MAD ran with D3 dispersion. The slab is Ru100, with its lowest 50 atoms held, in a cell of 1.59 nm² by 25 Å, with a dipole correction. Its k-mesh is 2×2 shifted for structures and 3×3 shifted for energies, which are extrapolated from a Gaussian smearing of 0.2 eV. Each energy had a search for lower electronic states. rev-vdW-DF2's also tested for a magnet, and the other methods have spin only where it found one. In a bond or a structure the slab's atoms are marked (s) and the layer's (l), and z is from the slab's highest atom under the layer alone. Atoms count as bonded within 1.22 times the sum of their covalent radii plus 0.1 Å, and hollows of different stacking aren't told apart. Wavenumbers are with the slab held still, so by the reduced mass the stretch of a bond to one of its atoms is too low, by up to about half where that atom is much the lighter. The layer is held still too, so the stretch of a heavy atom's bond to one of its light atoms can be several times too low. The layer's copies are spectators, and whatever the equation names is added to them. Every structure has that same count, which stay whole on the slab but are arranged anew, and its energy is taken against the layer alone, as its own search arranged it, which needn't be the lowest way. What is added can squeeze the spectators into the rest of a small cell, which can cost more than on a wide face at this coverage. Only a metal atom that is added, bare or in a complex, may bond to spectators, and not if one of its ligands is their like. Any other bond to one counts as another species, and so as another step. Whether such a layer would form, or last at a process's temperature, isn't tested here.", "the_layer_alone_in_rev-vdW-DF2": {"copies_by_their_bonds": {"C to 1 Ru (×4); C to 2 Ru": 2, "C to 1 Ru (×5)": 1}}, "known_errors": ["Against 9 binding energies of H, O and small molecules on Ru, Rh and Ir, derived from measurements, the mean absolute error was 0.33 eV (29% of the mean size) in rev-vdW-DF2, 0.49 (43%) in r²SCAN+rVV10, 0.33 (29%) in optB88-vdW and 0.29 (25%) in RPBE. In rev-vdW-DF2, all of them were too strong. RPBE's error is mostly that of NH₃ and two alkanes, which it binds too weakly or not at all. In rev-vdW-DF2, 7 differences between them of over 0.2 eV (0.61 on average) were 25% off, and 100% had the right sign. So rev-vdW-DF2 missed our pass mark (0.2 eV and 25%, with differences under 50% off and 85% right in sign). Trends between faces are barely tested. No measured case had a halogen, a precursor or a large ligand, or was on Mo or a compound.", "That check is of clean faces. Among spectators only two values were checked, water's binding among O on Ru and CO's barrier to burning among O on Rh (with 0.44 of a layer, against the measured 0.5), and the mean absolute error was 0.18 eV (20% of the mean size) in rev-vdW-DF2, 0.33 (37%) in r²SCAN+rVV10, 0.18 (21%) in optB88-vdW and 0.27 (30%) in RPBE. These are too few for a pass.", "A lower arrangement may exist. A fragment that is no step's reactant has seldom had such a start.", "Of 161 random states and tops on covered faces, a search twice as long from another seed found one lower by over 0.1 eV for 29 (18%), by 1.12 eV at most, and only a higher one for 25. It found one for 1 of the 2 that had none.", "In 14 random cases with no spin in the narrower cells, VASP's r²SCAN+rVV10 gave the saddles' heights over their two ends within 0.008 eV of this program's on average (1.0% of their mean size), and 0.04 eV at worst."], "search": "The learned potential PET-MAD relaxed 56 starts, and then 32 changes to the lowest. Another learned potential relaxed the lowest again. DFT relaxed 4 of the proposed structures.", "reaction": "H2O(g) → O* + H2(g)", "its_energy_eV": {"covered": {"rev-vdW-DF2": -0.52, "r²SCAN+rVV10": -0.61, "optB88-vdW": -0.61, "RPBE": 0.25, "range": "0.86 eV, 173% of their mean size (0.09 eV without RPBE)", "signs": "differ, but only by RPBE's"}, "clean": {"rev-vdW-DF2": -0.63, "r²SCAN+rVV10": -0.72, "optB88-vdW": -0.68, "RPBE": -0.18}}, "rise_from_the_clean_face_eV": {"rev-vdW-DF2": 0.11, "r²SCAN+rVV10": 0.12, "optB88-vdW": 0.07, "RPBE": 0.43, "range": "0.36 eV, 197% of their mean size (0.05 eV without RPBE)", "signs": "agree"}, "in_rev-vdW-DF2": {"bonded": "O to 3 Ru", "bonded_on_the_clean_face": "O to 3 Ru", "bonds_to_the_slab_Å": {"O1–Ru(s)": [2.0, 2.01, 2.03]}, "bader_charge_e": -0.9, "work_function_eV": {"the_layer_alone": 3.76, "with_it": 3.69}, "wavenumbers_cm-1": "354 383 455", "to_the_nearest_spectators_Å": ["O1–H(l) 2.38", "O1–H(l) 2.99", "O1–H(l) 3.33"], "structure_Å": "O1 0.00 0.00 1.11; Ru(s) -1.43 -0.78 -0.07; Ru(s) 1.39 -0.79 -0.09; Ru(s) 0.01 1.64 -0.08; H(l) -1.41 1.43 2.39; H(l) 2.51 1.29 2.11; H(l) 0.21 -3.17 2.11"}, "notes": ["Some of the clean face's values are from a cell of another width."], "run_times": ["a search for a fragment's layers with the learned potential PET-MAD (244 atoms): 4,527 s on 16 vCPUs (AMD EPYC).", "anneals by molecular dynamics, and relaxations with a learned potential, and not DFT (148 atoms): 138 s on one shared H100.", "relaxations with a learned potential, and not DFT, 2 runs (148 to 149 atoms): 2 s each on one shared H100.", "rev-vdW-DF2 relaxation of a slab in our DFT code, 8 runs (148 to 149 atoms): 525 to 961 s each on 16 vCPUs (AMD EPYC, Intel Xeon).", "rev-vdW-DF2 single point on a slab in our DFT code, with a search for lower electronic states, 4 runs (148 to 149 atoms): 71 to 960 s each on 16 vCPUs (AMD EPYC).", "a search for a fragment's poses with the learned potential PET-MAD (101 atoms): 40 s on 16 vCPUs (AMD EPYC).", "a search for a fragment's poses among spectators with the learned potential PET-MAD (149 atoms): 387 s on 16 vCPUs (AMD EPYC).", "r²SCAN+rVV10 single point on a slab in our DFT code, with a search for lower electronic states, 2 runs (148 to 149 atoms): 371 to 1,030 s each on 16 vCPUs (AMD EPYC, Intel Xeon).", "optB88-vdW single point on a slab in our DFT code, with a search for lower electronic states, 2 runs (148 to 149 atoms): 160 to 174 s each on 16 vCPUs (AMD EPYC).", "RPBE single point on a slab in our DFT code, with a search for lower electronic states, 2 runs (148 to 149 atoms): 97 to 263 s each on 16 vCPUs (AMD EPYC, Intel Xeon).", "rev-vdW-DF2 force constants of an adsorbate by finite differences in our DFT code (149 atoms): 392 s on 16 vCPUs (Intel Xeon)."]}